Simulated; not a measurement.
{"material": "P6₃mc MoN(10-10) on Pnma Cr₃C₂(001)", "family": "joints between two conductors", "design": {"substrate": "Cr3C2", "film": "MoN", "fit": 1}, "method": "One abrupt interface between two stoichiometric slabs in vacuum, at 0 K, with the film strained to the substrate. Indices are on the axes of each space group's standard setting. Each crystal was relaxed beforehand in r²SCAN+rVV10 in VASP. The learned potential PET-MAD ranked its faces and endings, and with D3 chose the arrangement, and but for magnetic metals and some other magnets set the film's thinning and inner displacements and each slab's far face, which DFT holds as they are. r²SCAN+rVV10 in our DFT code (PAW, 480 eV, dipole correction) relaxed up to 6 Å on each side of the interface, and the same atoms of each slab alone, for up to three pairs of endings. The values are those of the pair with the highest work of separation less the cost of its two cuts, which is the potential's less what the bare slabs gain in DFT.", "check_against_measurements": {"summary": "The works were compared with published values for 30 pairs. The 6 pairs of solid elements, whose values rest on estimated surface energies, were 0.27 J/m² off (root mean square), but the 24 of a metal on a carbide, nitride or boride, mostly measured as liquid drops and then raised by 28% (the median by which the solid metals' calculated surface energies exceed their liquids' measured surface tensions), were 1.3 J/m² too high on average, and their differences hardly beat predicting none (1.15 against 1.26 J/m²). The work functions of 41 faces, nearly all of elements, were 0.31 eV off, and 0.11 eV too low on average. Works between other compounds, and the distance, are unchecked. About a fifth of the library was added after this comparison: most of its magnets, ordered alloys and semimetals, every crystal of over 24 atoms, and those with Pr, Nd or a noble gas.", "properties": {"work of separation": {"bar": "missed, with an error in a change of 1.18 J/m², against a bar of 0.45 and 1.44 for predicting no change", "least_change_taken_as_resolved": "1.45 J/m²"}, "contact potential": {"bar": "missed, with an error in a change of 0.41 eV, against a bar of 0.30 and 0.82 for predicting no change", "least_change_taken_as_resolved": "0.45 eV"}}}, "warnings": ["Cr₃C₂ is taken to have no magnetic order, and so has no spin here, whether or not r²SCAN would give it a moment.", "Nothing tests how far the two crystals would react in time, or whether this interface could be grown. Other faces, endings or oxygen contents can give very different values."], "caution": "Some of these results are doubtful; see the notes after them.", "substrate": {"formula": "Cr3C2", "space_group": "Pnma", "lattice_lengths_A": [5.432, 2.79, 11.383], "face": "(001)", "cells_in_the_ending": 1, "outer_planes_before_relaxing": "Cr, CrC at 0.4 Å, CrC at 1.8 Å, Cr at 2.2 Å", "on_the_relaxed_bare_face": "each element's outermost atom lies at a depth of 0.0 Å for Cr and 0.4 Å for C", "bare_work_function_eV": 4.78}, "film": {"formula": "MoN", "space_group": "P6_3mc", "lattice_lengths_A": [5.733, 5.733, 5.637], "face": "(10-10)", "cells_in_the_ending": 1, "outer_planes_before_relaxing": "N₂, Mo₄ at 0.8 Å, N₂ at 1.7 Å, N₂ at 2.5 Å", "on_the_relaxed_bare_face": "each element's outermost atom lies at a depth of 0.0 Å for N and 0.7 Å for Mo", "note": "The lattice lengths are the unstrained crystal's, and the bare levels the strained film's.", "bare_work_function_eV": 4.87}, "fit": "1 cell of MoN(10-10) on 2 of Cr₃C₂(001), with [0001] along [100], in 30.3 Å² and 88 atoms; the film is strained by −2.7% and −3.6% in the plane and +3.9% along its normal", "values": {"work_of_separation_J_per_m2": 6.02, "shortest_distance_across_A": 2.02, "contact_potential_eV": 0.08}, "standard_errors": {"contact_potential_eV": 0.01}, "definitions": {"work_of_separation_J_per_m2": "The energy to part the interface into two relaxed slabs, with the film still strained.", "shortest_distance_across_A": "The shortest distance between an atom of the substrate and one of the film.", "contact_potential_eV": "The film's work function less the substrate's, on the bare faces that join.", "standard_errors": "Rough allowances for tied endings, a field in a slab, charge in r²SCAN's bands or a semimetal's gap on the k-mesh. They aren't statistical, and leave out the method's own error."}, "search": ["the learned potential PET-MAD, with D3's dispersion, relaxed 64 placings of 4 pairs of endings, and has a work of separation of 6.08 J/m² for this one", "Cr₃C₂ ends, before relaxing and in one cell of its face, in Cr, CrC at 0.4 Å, CrC at 1.8 Å, Cr at 2.2 Å", "MoN ends, before relaxing and in one cell of its face, in N₂, Mo₄ at 0.8 Å, N₂ at 1.7 Å, N₂ at 2.5 Å"], "other_endings": ["in the same DFT with MoN ending in another arrangement of the same planes, which ranks 0.01 J/m² behind: contact potential +0.09 eV and work of separation 6.03 J/m², with a bare work function of 4.88 eV for MoN and N–Cr nearest across (its joined cell's furthest atom, of Mo, moved 0.17 Å; less sure, for a slab that may have changed form)", "in the same DFT with Cr₃C₂ ending in CrC, CrC at 0.9 Å, Cr at 2.3 Å, CrC at 2.7 Å and MoN ending in another arrangement of the same planes, which ranks 1.20 J/m² behind: contact potential +0.58 eV and work of separation 4.83 J/m², with a bare work function of 4.30 eV for Cr₃C₂, a bare work function of 4.88 eV for MoN and N–Cr nearest across (its joined cell's furthest atom, of Cr, moved 0.23 Å; less sure, for a slab that may have changed form)", "another pair of endings ties with the first, in this ranking or in the potential's alone, so its values could have come first"], "bonding": "shortest distance across 2.02 Å (N–Cr, the film's atom first); contacts within 1.17 times their covalent radii and 0.7 Å of both atoms' shortest: N–Cr 13.2 per nm² at 2.02 Å, Mo–C 6.6 per nm² at 2.24 Å, Mo–Cr 39.6 per nm² at 2.57–2.78 Å", "structure": {"cell_A": [[0.0, 5.432, 0.0], [-5.58, 0.0, 0.0], [0.0, 0.0, 40.32]], "symbols": "C Cr Cr C Cr Cr C C Cr Cr C Cr Cr C Cr Cr C C Cr Cr C Cr Cr C Cr Cr C C Cr Cr C Cr Cr C Cr Cr C C Cr Cr N N Mo Mo Mo Mo N N N N Mo Mo Mo Mo N N N N Mo Mo Mo Mo N N N N Mo Mo Mo Mo N N N N Mo Mo Mo Mo N N N N Mo Mo Mo Mo N N", "substrate_atoms": 40, "positions_from_the_learned_potential_A": [[-0.7, 3.15, 7.45], [-2.1, 1.8, 7.61], [-2.1, 4.4, 7.99], [-0.7, 0.46, 8.18], [-0.7, 2.8, 9.54], [-2.1, 0.76, 9.75], [-2.09, 4.19, 9.98], [-0.7, 1.32, 11.12], [-0.7, 4.73, 11.34], [-2.09, 2.66, 11.72], [-2.09, 4.88, 12.86], [-0.7, 1.02, 13.14], [-0.7, 3.73, 13.68], [-2.09, 2.16, 13.97], [-2.09, 5.37, 15.11], [-0.7, 2.01, 15.49], [-0.7, 4.03, 15.68], [-2.09, 1.43, 16.82], [-2.09, 3.44, 17.07], [-0.7, 0.09, 17.26], [-3.49, 3.15, 7.45], [-4.89, 1.8, 7.61], [-4.88, 4.4, 7.99], [-3.49, 0.46, 8.18], [-3.49, 2.8, 9.54], [-4.89, 0.76, 9.75], [-4.88, 4.19, 9.98], [-3.49, 1.32, 11.12], [-3.49, 4.73, 11.34], [-4.88, 2.66, 11.72], [-4.88, 4.88, 12.86], [-3.49, 1.01, 13.14], [-3.49, 3.73, 13.68], [-4.88, 2.16, 13.97], [-4.88, 5.36, 15.11], [-3.49, 2.02, 15.49], [-3.49, 4.03, 15.68], [-4.88, 1.43, 16.83], [-4.88, 3.45, 17.08], [-3.49, 0.09, 17.26], [-2.09, 0.19, 32.87], [-4.89, 0.38, 32.84], [-3.37, 1.6, 32.21], [-0.82, 1.59, 32.14], [-0.62, 4.4, 32.01], [-3.57, 4.38, 32.03], [-2.1, 3.03, 31.26], [-4.88, 2.93, 31.25], [-0.72, 0.4, 30.45], [-3.48, 0.5, 30.47], [-4.84, 4.43, 29.73], [-2.16, 4.43, 29.71], [-2.05, 1.74, 29.45], [-4.94, 1.73, 29.45], [-0.7, 3.22, 28.68], [-3.5, 3.16, 28.68], [-4.89, 0.23, 27.94], [-2.11, 0.25, 27.89], [-0.67, 1.69, 27.17], [-3.54, 1.68, 27.17], [-3.54, 4.4, 26.85], [-0.67, 4.41, 26.86], [-4.89, 2.94, 26.08], [-2.11, 2.96, 26.14], [-3.5, 0.44, 25.34], [-0.69, 0.51, 25.34], [-2.04, 4.46, 24.61], [-4.94, 4.45, 24.57], [-4.83, 1.74, 24.26], [-2.14, 1.74, 24.3], [-3.48, 3.22, 23.54], [-0.71, 3.16, 23.55], [-2.09, 0.26, 22.79], [-4.88, 0.2, 22.77], [-3.52, 1.69, 22.0], [-0.66, 1.68, 22.01], [-0.77, 4.39, 21.76], [-3.42, 4.39, 21.75], [-2.09, 2.91, 20.97], [-4.88, 2.99, 20.99], [-0.7, 0.48, 20.24], [-3.49, 0.49, 20.24], [-4.88, 4.46, 19.44], [-2.09, 4.46, 19.44], [-2.09, 1.61, 19.03], [-4.88, 1.61, 19.04], [-0.7, 3.14, 18.5], [-3.49, 3.13, 18.5]], "relaxed_positions_A": [[-0.7, 3.15, 7.45], [-2.1, 1.8, 7.61], [-2.1, 4.4, 7.99], [-0.7, 0.46, 8.18], [-0.7, 2.8, 9.54], [-2.1, 0.76, 9.75], [-2.09, 4.19, 9.98], [-0.7, 1.32, 11.12], [-0.7, 4.73, 11.34], [-2.09, 2.66, 11.72], [-2.09, 4.89, 12.86], [-0.7, 1.03, 13.14], [-0.7, 3.75, 13.69], [-2.09, 2.18, 13.96], [-2.09, 5.37, 15.12], [-0.7, 2.03, 15.49], [-0.7, 4.04, 15.7], [-2.09, 1.41, 16.8], [-2.1, 3.44, 17.08], [-0.7, 0.11, 17.27], [-3.49, 3.15, 7.45], [-4.89, 1.8, 7.61], [-4.88, 4.4, 7.99], [-3.49, 0.46, 8.18], [-3.49, 2.8, 9.54], [-4.89, 0.76, 9.75], [-4.88, 4.19, 9.98], [-3.49, 1.32, 11.12], [-3.49, 4.73, 11.34], [-4.88, 2.66, 11.72], [-4.88, 4.89, 12.86], [-3.49, 1.03, 13.14], [-3.49, 3.75, 13.69], [-4.88, 2.18, 13.96], [-4.88, 5.37, 15.12], [-3.49, 2.03, 15.49], [-3.49, 4.03, 15.69], [-4.88, 1.41, 16.8], [-4.88, 3.44, 17.08], [-3.49, 0.11, 17.27], [-2.09, 0.18, 32.88], [-4.89, 0.37, 32.85], [-3.37, 1.59, 32.23], [-0.82, 1.58, 32.15], [-0.62, 4.39, 32.02], [-3.57, 4.37, 32.04], [-2.1, 3.02, 31.27], [-4.89, 2.92, 31.26], [-0.72, 0.39, 30.46], [-3.49, 0.49, 30.48], [-4.84, 4.42, 29.74], [-2.16, 4.42, 29.72], [-2.05, 1.73, 29.46], [-4.94, 1.72, 29.46], [-0.7, 3.21, 28.69], [-3.51, 3.15, 28.69], [-4.89, 0.22, 27.95], [-2.11, 0.24, 27.9], [-0.67, 1.69, 27.18], [-3.54, 1.67, 27.19], [-3.55, 4.39, 26.87], [-0.67, 4.4, 26.87], [-4.89, 2.93, 26.09], [-2.11, 2.95, 26.15], [-3.51, 0.43, 25.36], [-0.69, 0.5, 25.35], [-2.04, 4.45, 24.62], [-4.94, 4.44, 24.58], [-4.83, 1.73, 24.28], [-2.14, 1.73, 24.31], [-3.48, 3.21, 23.57], [-0.71, 3.15, 23.56], [-2.09, 0.24, 22.79], [-4.88, 0.24, 22.76], [-3.48, 1.7, 22.04], [-0.7, 1.69, 22.05], [-0.71, 4.39, 21.75], [-3.48, 4.38, 21.74], [-2.09, 2.94, 21.0], [-4.89, 2.95, 21.01], [-0.7, 0.5, 20.26], [-3.49, 0.51, 20.26], [-4.88, 4.47, 19.43], [-2.1, 4.47, 19.42], [-2.09, 1.6, 19.03], [-4.89, 1.6, 19.03], [-0.7, 3.12, 18.5], [-3.49, 3.11, 18.5]], "largest_force_eV_per_A": 0.058}, "notes_on_the_results": {"warnings": ["In the joined cell, through much of the slab of MoN, some distances between neighbours have changed by about 0.3 Å beyond any strain, so it may no longer have the structure that is named."]}, "run_times": ["structure search with the learned potential PET-MAD and D3 (88 atoms): 194 s on 16 vCPUs (Intel Xeon).", "r²SCAN+rVV10 relaxation of a slab in our DFT code, 7 runs (40 to 88 atoms): 65 to 476 s each on 16 vCPUs (AMD EPYC).", "r²SCAN+rVV10 single point of a slab in our DFT code, 7 runs (40 to 88 atoms): 32 to 168 s each on 16 vCPUs (AMD EPYC)."]}